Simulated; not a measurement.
{"formula": "ZrNiIn2", "space_group": "Cmcm", "property": "orbital make-up of the electronic states", "method": {"name": "r²SCAN, with Löwdin's projections of the states", "program": "our DFT code", "known_error": "In our tests on 61 crystals, our DFT code and VASP agreed within 0.05 eV on a centre and 1 point on a share nine times in ten, but another choice of orbitals often changes a share by 10 to 60% of itself, and typically moves a centre by 0.1 eV, or by 0.3 for an early metal's d and 0.7 for a metal's p."}, "notes": ["Our DFT code projects the states on free atoms' orbitals, made orthogonal by Löwdin's method, and our own script averages over energy, so counts and shares are approximate.", "A shell's centre is the mean energy of the middle 80% of its filled states, over all its element's atoms, and its marks are the means around their 10% and 90% points. Its count includes its share of the bonds, so a formally empty shell has one too.", "Energies are from the Fermi level, and states are counted down to −12 eV, or −17 for Zr 4d, In 5s and In 5p. A shell may have gaps between its marks, so its centre is a mean and needn't be a level. Weight in a distant band can pull a mark far out, and the centre too.", "Densities of states are of both spins, and are converged to about 5%, except beside narrow peaks and in dips. Those at the Fermi level are averaged over about 0.1 eV, so beside a steep edge they take in its tail.", "The rest of the states lies in shells that aren't named, such as most elements' outer s, or in no orbital, as between the atoms. Most metals' empty p shells aren't projected on, so their neighbours' counts and shares take in part of that weight.", "These states are calculated without spin–orbit coupling, which would split In 5p."], "values": {"filled_shells": {"Zr 4d": {"electrons_per_atom": 3.1, "centre_eV": -2.12, "lower_mark_eV": -5.6, "upper_mark_eV": -0.4}, "Ni 3d": {"electrons_per_atom": 8.9, "centre_eV": -2.16, "lower_mark_eV": -3.1, "upper_mark_eV": -1.3}, "In 5s": {"electrons_per_atom": 1.0, "centre_eV": -6.63, "lower_mark_eV": -9.2, "upper_mark_eV": -2.8}, "In 5p": {"electrons_per_atom": 2.4, "centre_eV": -3.48, "lower_mark_eV": -7.5, "upper_mark_eV": -1.0}}, "states_at_the_fermi_level_per_eV_per_atom": 0.43, "mean_states_per_eV_per_atom_in_ranges_from_the_fermi_level": {"−1.5 to 0 eV": 0.61, "−0.3 to 0 eV": 0.34, "0 to 0.3 eV": 0.71, "0 to 1.5 eV": 0.67}, "shares_at_the_fermi_level_percent": {"Zr 4d": 53, "Ni 3d": 23, "In 5p": 17, "In 5s": 3, "the rest": 4}, "states_at_the_fermi_level_per_eV_per_atom_of_its_element": {"Zr 4d": 0.91, "Ni 3d": 0.4, "In 5s": 0.024, "In 5p": 0.15}}, "structure": {"cell": {"a": 4.18, "b": 10.064, "c": 7.132}, "sites": [["Zr", "4c", 0, 0.0662, 0.25], ["Ni", "4c", 0, 0.786, 0.25], ["In", "8f", 0, 0.3615, 0.048]], "relaxed_in": "r²SCAN", "starting_structure": "a calculated one from the Alexandria database"}, "ground_state": {"method": "r²SCAN", "program": "our DFT code", "energy_above_hull_meV_per_atom": 84, "magnetic_order": "none"}, "notes_on_the_results": {"notes": ["Within 1.5 eV of the Fermi level the density of states, per eV and atom and averaged over about 0.1 eV, is highest (1.01) at the lower end of that range. Within 1.5 eV of the Fermi level it is lowest (0.087) at the upper end of that range."]}, "run_times": {"this_property": ["Our DFT code, r²SCAN single point with density of states (8 atoms, 405 k-points, 2,601-point k-mesh for the density of states): 34 s on 16 vCPUs (Intel Xeon)."]}}